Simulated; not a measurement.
{"formula": "Ti4AuC2Bi", "space_group": "P-6m2", "property": "orbital make-up of the electronic states", "method": {"name": "r²SCAN, with Löwdin's projections of the states", "program": "our DFT code", "known_error": "In our tests on 61 crystals, our DFT code and VASP agreed within 0.05 eV on a centre and 1 point on a share nine times in ten, but another choice of orbitals often changes a share by 10 to 60% of itself, and typically moves a centre by 0.1 eV, or by 0.3 for an early metal's d and 0.7 for a metal's p."}, "notes": ["Our DFT code projects the states on free atoms' orbitals, made orthogonal by Löwdin's method, and our own script averages over energy, so counts and shares are approximate.", "A shell's centre is the mean energy of the middle 80% of its filled states, over all its element's atoms, and its marks are the means around their 10% and 90% points. Its count includes its share of the bonds, so a formally empty shell has one too.", "Energies are from the Fermi level, and states are counted down to −12 eV, or −17 for Ti 3d, C 2p, Bi 6s and Bi 6p. A shell may have gaps between its marks, so its centre is a mean and needn't be a level. Weight in a distant band can pull a mark far out, and the centre too.", "Densities of states are of both spins, and are converged to about 5%, except beside narrow peaks and in dips. Those at the Fermi level are averaged over about 0.1 eV, so beside a steep edge they take in its tail.", "The rest of the states lies in shells that aren't named, such as most elements' outer s, or in no orbital, as between the atoms. Most metals' empty p shells aren't projected on, so their neighbours' counts and shares take in part of that weight.", "These states are calculated without spin–orbit coupling, which would split Au 5d and Bi 6p."], "structure": {"cell": {"a": 3.179, "c": 13.57}, "sites": [["Ti", "2g", 0, 0, 0.3251], ["Ti", "2h", "1/3", "2/3", 0.1615], ["Au", "1a", 0, 0, 0], ["C", "2i", "2/3", "1/3", 0.2445], ["Bi", "1d", "1/3", "2/3", 0.5]], "relaxed_in": "r²SCAN", "starting_structure": "a calculated one from the Open Quantum Materials Database"}, "values": {"filled_shells": {"Ti 3d": {"electrons_per_atom": 2.8, "centre_eV": -2.49, "lower_mark_eV": null, "upper_mark_eV": -0.3}, "Au 5d": {"electrons_per_atom": 9.6, "centre_eV": -4.62, "lower_mark_eV": -5.6, "upper_mark_eV": -3.2}, "C 2p": {"electrons_per_atom": 3.4, "centre_eV": -3.61, "lower_mark_eV": -5.1, "upper_mark_eV": -2.8}, "Bi 6s": {"electrons_per_atom": 1.7, "centre_eV": -12.07, "lower_mark_eV": -14.6, "upper_mark_eV": -6.6}, "Bi 6p": {"electrons_per_atom": 3.5, "centre_eV": null, "lower_mark_eV": null, "upper_mark_eV": -1.6}}, "states_at_the_fermi_level_per_eV_per_atom": 0.6, "mean_states_per_eV_per_atom_in_ranges_from_the_fermi_level": {"−1.5 to 0 eV": 0.51, "−0.3 to 0 eV": 0.72, "0 to 0.3 eV": 0.65, "0 to 1.5 eV": 0.76}, "shares_at_the_fermi_level_percent": {"Ti 3d": 76, "Bi 6p": 4, "C 2p": 3, "Au 5d": 2, "the rest": 14}, "states_at_the_fermi_level_per_eV_per_atom_of_its_element": {"Ti 3d": 0.91, "Au 5d": 0.1, "C 2p": 0.076, "Bi 6s": 0.018, "Bi 6p": 0.18}}, "ground_state": {"method": "r²SCAN", "program": "our DFT code", "energy_above_hull_meV_per_atom": 77, "magnetic_order": "none"}, "notes_on_the_results": {"notes": ["Part of Bi 6p lies far down, among the s bands, which pull its lower mark down to −8.6 eV, and can pull its centre too, which comes out at −4.30 eV, so neither is given as a value.", "Part of Ti 3d lies far down, among the s bands, which pull its lower mark down to −6.7 eV, so that isn't given as a value.", "Within 1.5 eV of the Fermi level the density of states, per eV and atom and averaged over about 0.1 eV, is highest (1.06) at +1.15 eV. Within 1.5 eV of the Fermi level it is lowest (0.33) at the lower end of that range."]}, "run_times": {"this_property": ["Our DFT code, r²SCAN single point with density of states (8 atoms, 507 k-points, 2,880-point k-mesh for the density of states): 33 s on 4 vCPUs (AMD EPYC)."]}}